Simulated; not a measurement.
{"formula": "Fe2Ni9Sn", "space_group": "P4/mmm", "property": "magnetocrystalline anisotropy and orbital moments", "method": {"name": "r²SCAN with spin–orbit coupling, in the projected form, by second variation, summed by tetrahedra", "program": "dft", "known_error": "On 20 ferromagnetic metals in our tests, given their measured structures and orders, it had the measured easy direction for 16 and the anisotropy constant within a factor of two for 10, but another order can reverse its sign. r²SCAN has no unique form for spins that can tilt. On 60 random magnets with small cells, in the DFT code but with smearing, older PAW data and coarser k-meshes, the spin–orbit part in its multicollinear form, which we trust less, differed from the projected form's by a median of 21%, and had the other sign for 6. In the projected form, second variation came within 10% of self-consistent runs for 56 of the 58 of those that had both."}, "notes": ["These values belong to the calculated collinear order, which may well not be the real one, and another order would have others.", "The anisotropy is for 0 K, and includes the dipolar energy. We haven't tested the orbital moments against measurements.", "An element's sites are numbered as they come in the structure.", "The remaining notes are on the crystal's structure and ground state.", "r²SCAN puts the magnetic metals Cr, Fe and Co too low in energy beside many of their compounds, so one that has been made can seem unstable, most of all where that element is among its competing phases.", "r²SCAN can give a metal moments that are too large, or that the real one lacks, and can choose the wrong order."], "caution": "The crystal's structure or ground state is in some doubt; see the notes after the results.", "structure": {"cell": {"a": 3.587, "c": 10.673}, "sites": [["Fe", "2g", 0, 0, 0.3394], ["Ni", "1c", 0.5, 0.5, 0], ["Ni", "2e", 0, 0.5, 0.5], ["Ni", "2h", 0.5, 0.5, 0.3389], ["Ni", "4i", 0, 0.5, 0.1811], ["Sn", "1a", 0, 0, 0]], "relaxed_in": "r²SCAN", "starting_structure": "a calculated one from the Alexandria database"}, "values": {"anisotropy_constant_MJ_per_m3": -0.29, "anisotropy_energy_meV_per_magnetic_atom": -0.025, "easy_plane_at_right_angles_to": "c", "direction_is_clear_of_the_k_point_error": true, "field_that_turns_it_out_of_the_plane_T": 0.75, "spin_magnetisation_T": 0.98, "orbital_moments_μB": {"spins along c": {"Fe": 0.052, "Ni1": 0.006, "Ni2": 0.046, "Ni3": 0.044, "Ni4": 0.036}, "spins along a": {"Fe": 0.051, "Ni1": 0.017, "Ni2": 0.045, "Ni3": 0.043, "Ni4": 0.034}}}, "ground_state": {"method": "r²SCAN", "program": "dft", "energy_above_hull_meV_per_atom": 18, "magnetic_order": "ferromagnetic", "kind_of_order_is_decided_in_this_method": false}, "notes_on_the_results": {"notes": ["Spin–orbit coupling is added to the collinear state by second variation. In r²SCAN the spin moments within atomic spheres are Fe 3.22, Ni1 0.23, Ni2 0.83, Ni3 0.79, Ni4 0.60 μB. The magnetic atoms are taken to be those of Fe, Ni2, Ni3 and Ni4.", "The spins lie in the plane at right angles to c. Along c they cost 0.0249 meV per magnetic atom more, so K = −0.291 MJ/m³, to within about 0.036 from the k-points and how they are summed.", "In meV per magnetic atom, the energy along a less that along c is made of −0.0092 from spin–orbit coupling in second variation with smearing, −0.0062 from removing the smearing and −0.0095 from the dipolar fields between the atoms (without a sample's shape). Half the change in each element's spin–orbit energy is Fe +0.0020, Ni −0.0070, Sn −0.0047. That splits what two elements cause together equally between them, and would add up to the first part if second order were exact. The shares leave out what removing the smearing adds, so they are at best a rough guide to which element causes the anisotropy.", "Orbital moments are means over a site's atoms, projected on orthogonalised (Löwdin) atomic orbitals, in second variation, and positive where parallel to the atom's spin.", "As a magnet it has no easy axis, and so no magnetic hardness.", "The dipolar part is summed over the spin density of the run without spin–orbit coupling. It leaves out each atom's field on itself, taking an atom to be all the points that lie nearest to it.", "In its projected form, r²SCAN sees the spin density only along the direction that is being tested, so a tilt of the spins away from that direction has no exchange field.", "The finest k-mesh has 2,304 points. The directions' energies are summed on it by tetrahedra, which have no smearing but converge more slowly with the k-mesh. The density, the spin and orbital moments and the elements' shares have a Gaussian smearing of 0.1 eV. The PAW data and the cutoff, of 561 eV, are the defaults of the DFT code.", "The remaining notes are on the crystal's structure and ground state.", "The magnetic order is undecided, since the lowest states are too close to rank with confidence."]}, "run_times": {"this_property": ["r²SCAN single point (12 atoms, 288 k-points, spin-polarised): 26 s on 4 vCPUs (Intel Xeon).", "NumPy and SciPy, dipolar sum over the spin density: 5 s on 4 vCPUs (Intel Xeon).", "r²SCAN single point with force-theorem magnetic anisotropy, continued from the converged state (12 atoms, 288 k-points, 2,304-point k-mesh for the non-self-consistent bands, spin-polarised): 4.9 min on 4 vCPUs (Intel Xeon).", "Together these used 22 vCPU-minutes."]}}